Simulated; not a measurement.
{"formula": "Ba(SCN)2", "space_group": "C2/c", "property": "orbital make-up of the electronic states", "method": {"name": "r²SCAN, with Löwdin's projections of the states", "program": "our DFT code", "known_error": "In our tests on 61 crystals, our DFT code and VASP agreed within 0.05 eV on a centre and 1 point on a share nine times in ten, but another choice of orbitals often changes a share by 10 to 60% of itself, and typically moves a centre by 0.1 eV, or by 0.3 for an early metal's d and 0.7 for a metal's p."}, "notes": ["Our DFT code projects the states on free atoms' orbitals, made orthogonal by Löwdin's method, and our own script averages over energy, so counts and shares are approximate.", "A shell's centre is the mean energy of the middle 80% of its filled states, over all its element's atoms, and its marks are the means around their 10% and 90% points. Its count includes its share of the bonds, so a formally empty shell has one too.", "What a shell has below the lowest energy that is counted, as in the 2s bands of N, O and F, is left out, so its count can be short.", "Energies are from the valence-band top, and states are counted down to −12 eV, or −17 for Ba 5p. A shell may have gaps between its marks, so its centre is a mean and needn't be a level. Weight in a distant band can pull a mark far out, and the centre too.", "The shares of the highest filled and the lowest empty state are means over any states that are degenerate with them. Those within 0.3 eV can differ, since a flatter band nearby can outweigh that state.", "The rest of the states lies in shells that aren't named, such as most elements' outer s, or in no orbital, as between the atoms. Most metals' empty p shells aren't projected on, so their neighbours' counts and shares take in part of that weight.", "The empty d shell of Ba is projected on for the shares, and not for the counts.", "The d shell of Ba is wide enough to take in part of the neighbours' states, so its weight in the filled states can be too high.", "These states are calculated without spin–orbit coupling, which would split Ba 5p.", "The remaining notes are on the crystal's structure and ground state.", "The gap in r²SCAN is typically 20 to 30% too narrow, by our tests."], "values": {"filled_shells": {"Ba 5p": {"electrons_per_atom": 6.0, "centre_eV": -11.3, "lower_mark_eV": -11.4, "upper_mark_eV": -10.6}, "C 2p": {"electrons_per_atom": 2.1, "centre_eV": -3.78, "lower_mark_eV": -4.8, "upper_mark_eV": -3.2}, "N 2p": {"electrons_per_atom": 3.8, "centre_eV": -3.09, "lower_mark_eV": -4.8, "upper_mark_eV": -0.3}, "S 3p": {"electrons_per_atom": 4.4, "centre_eV": -1.78, "lower_mark_eV": -5.9, "upper_mark_eV": -0.1}}, "shares_within_0.3_eV_of_the_valence_band_top_percent": {"S 3p": 70, "N 2p": 25, "Ba 5d": 3, "C 2p": 1, "the rest": 1}, "shares_within_0.3_eV_of_the_conduction_band_bottom_percent": {"Ba 5d": 42, "C 2p": 30, "N 2p": 16, "S 3p": 4, "the rest": 8}, "shares_of_the_highest_filled_state_percent": {"S 3p": 70, "N 2p": 28, "Ba 5d": 1, "the rest": 1}, "shares_of_the_lowest_empty_state_percent": {"Ba 5d": 43, "C 2p": 31, "N 2p": 16, "S 3p": 2, "the rest": 7}}, "structure": {"cell": {"a": 10.443, "b": 6.86, "c": 8.541, "beta": 89.56}, "sites": [["Ba", "4e", 0, 0.1036, 0.25], ["C", "8f", 0.1204, 0.356, 0.6073], ["N", "8f", 0.0626, 0.2223, 0.5578], ["S", "8f", 0.2011, 0.4617, 0.1777]], "relaxed_in": "r²SCAN", "starting_structure": "a calculated one from the Materials Project"}, "ground_state": {"method": "r²SCAN", "program": "our DFT code", "energy_above_hull_meV_per_atom": 135, "magnetic_order": "none"}, "notes_on_the_results": {"notes": ["The highest energy at which Ba 5p holds most of the states is −11.14 eV, and the next band begins 4.95 eV above that."]}, "run_times": {"this_property": ["Our DFT code, r²SCAN single point with density of states, 2 runs (14 atoms, 75 k-points, 700-point k-mesh for the density of states): 21 to 23 s each on 16 vCPUs (AMD EPYC).", "Of these, the runs added for the analysis of the shells (methods run: r²SCAN) used 5.6 vCPU-minutes.", "Of these, the runs added for the analysis of the band edges (methods run: r²SCAN) used 6.1 vCPU-minutes.", "A calculation may also rest on runs that weren't added for it."]}}